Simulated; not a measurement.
{"formula": "ZnCo2O4", "space_group": "Fd-3m", "property": "the electronic and static permittivities, Born charges and optical vibrations at Γ", "method": {"name": "the dielectric response, starting from the crystal as relaxed in revPBE+D3", "program": "our DFT code", "run_in": "revPBE+D3", "as_run": ["Our DFT code calculated the response to a field and the vibrations at Γ by perturbation theory in revPBE+D3, for the relaxed crystal. The k-mesh may be coarse for the vibrations. It wasn't refined further, since a small error in their forces would change the static permittivity by under 4%."], "by_quantity": ["birefringence: revPBE+D3, of the electrons alone, at long wavelengths; in size", "refractive index: revPBE+D3, of the electrons alone, at long wavelengths"], "in_general": "Perturbation theory gives the electronic permittivity and, except in most magnets, the Born charges. Where it can't take the ground state's functional, another stands in. Harmonic vibrations give the ions' part. Against measurements, r²SCAN's electronic permittivity was typically 5% off (HSE06's 2%), at worst 31% high or 66% low, and the top frequency 3%. Across 120 crystals, r²SCAN's static permittivity was typically 4% off below 20, and 21% above. Our DFT code gives the electrons' response and force constants. A repeat uses VASP. Our own scripts take slopes where runs give only forces or Berry phases, impose symmetry and sum rules, find the modes, and apply Gonze and Lee's formulas.", "caveats": ["In our tests r²SCAN's ε∞ was 7% above measurement in GaAs, but 29% in Cu₂O, whose band edge has d states."]}, "notes": ["Our DFT code calculated the response to a field and the vibrations at Γ by perturbation theory in revPBE+D3, for the relaxed crystal. The k-mesh may be coarse for the vibrations. It wasn't refined further, since a small error in their forces would change the static permittivity by under 4%."], "caution": "Some of these results are doubtful; see the notes after them.", "structure": {"origin_choice": 2, "cell": {"a": 8.112}, "sites": [["Zn", "8a", 0.125, 0.125, 0.125], ["Co", "16d", 0.5, 0.5, 0.5], ["O", "32e", 0.2643, 0.2643, 0.2643]], "relaxed_in": "revPBE+D3", "starting_structure": "a calculated one from the Materials Project"}, "values": {"electronic_permittivity": 9.67, "static_permittivity": 12.7, "refractive_index": 3.109, "birefringence": 0, "lowest_optical_vibration_at_Γ_in_cm⁻¹": 176, "highest_vibration_at_Γ_without_the_longitudinal_shift_in_cm⁻¹": 692, "highest_vibration_at_Γ_with_the_longitudinal_shift_in_cm⁻¹": 692}, "notes_on_the_results": {"notes": ["Electronic permittivity ε∞, with the ions held: 9.67. Well below the gap and above the vibrations, the mean gives a refractive index of 3.109. In revPBE+D3, whose gaps are usually too narrow, the least direct gap is only 0.83 eV, so the index and the figures that follow from it may be too large. In our tests r²SCAN's ε∞ was 7% above measurement in GaAs, but 29% in Cu₂O, whose band edge has d states.", "Born charges in e, as means over directions: Zn +2.26, Co +2.17 (principal values +1.61, +1.61 and +3.29), O −1.65.", "Static permittivity, with the ions free and the cell held: 12.7. Of the 3.01 that the ions add to the mean, 1.75 comes from the vibration at 561 cm⁻¹ (kinetic energy 68% O and 32% Co) and 0.92 from that at 194 cm⁻¹ (64% Zn, 26% Co and 10% O). The polar vibrations' mean frequency, weighted by what each adds and taken over inverse squares, is 310 cm⁻¹.", "Optical vibrations at Γ, without the longitudinal shift, in cm⁻¹: 176 (×3), 194* (×3), 233 (×3), 358 (×2), 379* (×3), 436 (×3), 461 (×2), 465, 503 (×3), 506 (×3), 515 (×2), 561* (×3), 602 (×3), 630* (×3), 671, 692. Those marked * are infrared-active. The lowest one's kinetic energy is 94% Zn, and the highest one's 100% O. With the field that a long polar wave brings, the polar vibrations reach 647 cm⁻¹ at most, so the highest frequency is still the 692 of one that isn't polar."], "on_the_method": {"caveats": ["In revPBE+D3, whose gaps are usually too narrow, the least direct gap is only 0.83 eV, so the index and the figures that follow from it may be too large."]}}, "run_times": {"this_calculation": ["Our DFT code, revPBE+D3 DFPT Γ-point phonons, permittivity and Born charges with their ground state (14 atoms, 6×6×6 k-mesh, further k-points of its own for the field's response): 80 s on 16 vCPUs (Intel Xeon)."]}}